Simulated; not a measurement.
{"material": "amorphous Si₅₂Al₃₇B₁₁ oxynitride with 52% N", "family": "silicate glasses and oxynitrides", "design": {"base": "Si", "second": "B", "second_percent": 11, "third": "Al", "third_percent": 37, "fourth": null, "fourth_percent": 0, "nitrogen": 52}, "nominal_atomic_percent": {"Al": 15.44, "B": 4.59, "N": 30.3, "O": 27.97, "Si": 21.7}, "method": "One cell of this glass, which learned potentials quenched from the melt and DFT then relaxed. One cell's values scatter about the glass's. Springs kept the hot anions from pairing. So fast a quench leaves more disorder than a real glass has, and the composition may really crystallise or unmix. VASP then calculated the cells in r²SCAN+rVV10 at one k-point, without spin. A cell counts as relaxed if no force is over 0.15 eV/Å. A learned potential proposes how the ions follow a strain or a field, and directions in which it slides are pinned. That can leave one cell's modulus a fifth too high. The moduli are Voigt's averages, an upper bound. Neighbours are counted within 1.32 times the cation's usual distance to its three nearest anions, and their means are over the cations. The mean bond length averages each kind of bond's median. The formation energy is from the elements' crystals and molecules, whose runs had their own cutoff and k-meshes, with no correction. The electrons' responses are plain r²SCAN's. The spectrum is of independent electrons on a finer mesh, with the empty bands raised by HSE06's shift. Tauc's line is fitted where α is 30,000 to 200,000 per cm, and no gap is given where it ends well below the cells' lowest transitions. The index is at 633 nm, from ε∞ in a finite field, with that spectrum's dispersion.", "check_against_measurements": {"summary": "Against measurements on dense films and bulk glasses of oxides and oxynitrides, this method's mean error, and its root-mean-square error in a change, were: density 1% low and 5% (45 cases); Young's modulus 18% low and 21% (29 cases); index 1% high and 3% (34 cases); dielectric constant κ 3% low and 37% (76 cases); Tauc gap 13% low and 23% (31 cases, and 1 with no value). Over amorphous materials of all sorts, they were 1% high and 2% for 50 bond lengths, and 1% high and 13% for 53 coordination numbers. No formation energy or thermal conductivity was compared.", "properties": {"density": {"bar": "met", "least_change_taken_as_resolved": "12%"}, "Young's modulus": {"bar": "missed, with an error in a change of 21% (23% among films), against a bar of 11% and 64% for predicting no change", "least_change_taken_as_resolved": "26%"}, "refractive index": {"bar": "missed, with an error in a change of 4.1% among films, against a bar of 3.5% and 19% for predicting no change", "least_change_taken_as_resolved": "7%"}, "dielectric constant κ": {"bar": "missed, with an error in a change of 37% (45% among films), against a bar of 15% and 90% for predicting no change", "least_change_taken_as_resolved": "57%"}, "Tauc gap": {"bar": "missed, with an error in a change of 23%, against a bar of 9% and 39% for predicting no change", "least_change_taken_as_resolved": "26%"}, "mean bond length": {"bar": "missed, with an error in a change of 2.7% among films, against a bar of 2% and 22% for predicting no change", "least_change_taken_as_resolved": "4%"}, "mean coordination number": {"bar": "missed, with an error in a change of 13% (15% among films), against a bar of 10% and 69% for predicting no change", "least_change_taken_as_resolved": "17%"}}}, "caution": "Some of these results are doubtful; see the notes after them.", "atoms_in_the_cell": {"Al": 15, "B": 5, "N": 30, "O": 27, "Si": 21}, "density_g_per_cm3": 2.721, "youngs_modulus_gpa": 172.377, "mean_coordination": 3.951, "mean_bond_length_angstrom": 1.728, "formation_energy_ev_per_atom": -1.942, "bulk_modulus_gpa": 125.548, "shear_modulus_gpa": 67.803, "failures": [], "structure_from_the_learned_potential": {"cubic_cell_side_angstrom": 10.525, "positions_angstrom": {"Al": [[7.64, 10.039, 5.745], [8.452, 5.359, 2.35], [8.04, 9.954, 0.557], [5.234, 2.262, 7.459], [10.369, 1.081, 5.925], [0.962, 5.934, 8.293], [1.279, 6.722, 5.349], [3.352, 8.371, 2.43], [6.615, 9.884, 2.72], [3.484, 4.894, 7.067], [3.12, 3.729, 9.814], [8.696, 3.194, 4.32], [9.618, 1.089, 2.658], [2.885, 2.867, 3.297], [3.347, 0.394, 2.994]], "B": [[1.868, 7.552, 10.432], [3.404, 5.225, 4.554], [7.936, 7.652, 4.302], [6.111, 3.649, 5.868], [5.177, 9.506, 4.479]], "N": [[7.139, 4.699, 9.337], [10.464, 10.001, 2.693], [0.656, 7.546, 3.861], [0.702, 2.61, 6.75], [8.333, 6.103, 6.985], [8.308, 3.505, 2.559], [3.985, 6.623, 7.511], [9.932, 4.447, 5.061], [2.725, 1.698, 1.88], [0.792, 7.184, 9.582], [4.922, 3.91, 6.588], [4.776, 8.914, 5.724], [7.362, 4.052, 5.357], [8.554, 6.617, 9.68], [7.003, 8.156, 3.377], [2.12, 4.465, 8.364], [9.375, 8.561, 8.125], [8.563, 8.399, 5.393], [3.752, 4.46, 3.405], [2.216, 5.029, 5.502], [4.491, 6.992, 2.092], [9.555, 8.954, 0.372], [6.929, 2.271, 8.328], [1.585, 8.115, 1.289], [7.022, 6.089, 1.42], [8.852, 0.587, 6.984], [4.715, 9.633, 3.019], [6.317, 10.514, 4.527], [6.809, 9.568, 7.351], [7.844, 0.694, 1.937]], "O": [[6.603, 8.93, 1.074], [1.656, 2.591, 9.925], [4.687, 3.071, 9.176], [6.52, 2.699, 0.544], [0.237, 6.77, 6.785], [4.129, 6.371, 4.856], [6.136, 2.157, 5.732], [2.36, 9.516, 3.474], [10.113, 4.697, 8.505], [8.198, 0.22, 9.436], [2.33, 7.972, 5.89], [9.779, 2.317, 8.932], [5.967, 2.241, 3.022], [10.522, 2.006, 1.47], [9.352, 1.552, 4.424], [3.903, 1.545, 4.272], [8.261, 6.261, 4.171], [3.747, 4.623, 0.625], [2.022, 5.795, 2.16], [4.452, 8.99, 8.52], [9.956, 6.097, 1.87], [3.171, 7.389, 10.09], [4.531, 0.703, 7.29], [5.699, 6.959, 9.717], [1.281, 0.053, 0.28], [0.559, 10.13, 5.338], [1.391, 2.794, 4.18]], "Si": [[9.242, 7.566, 6.753], [6.328, 3.235, 9.569], [5.546, 1.526, 4.388], [5.145, 9.75, 7.269], [0.436, 9.479, 1.158], [0.937, 3.732, 5.407], [6.189, 7.43, 2.029], [8.447, 1.63, 8.35], [3.644, 5.465, 1.996], [9.728, 7.825, 9.679], [8.493, 5.252, 5.527], [8.526, 5.353, 8.535], [7.213, 2.367, 1.957], [0.777, 6.81, 2.327], [1.404, 1.606, 0.81], [0.624, 3.188, 8.393], [8.27, 9.802, 8.066], [3.84, 7.505, 6.034], [7.005, 6.156, 10.266], [0.772, 9.288, 3.984], [4.347, 7.433, 8.948]]}}, "structure_relaxed_by_dft": {"cubic_cell_side_angstrom": 10.507, "positions_angstrom": {"Al": [[7.645, 10.019, 5.732], [8.442, 5.351, 2.355], [8.016, 9.938, 0.557], [5.224, 2.26, 7.431], [10.357, 1.074, 5.931], [0.962, 5.919, 8.276], [1.283, 6.714, 5.342], [3.334, 8.345, 2.433], [6.6, 9.875, 2.715], [3.468, 4.89, 7.064], [3.119, 3.709, 9.803], [8.664, 3.184, 4.313], [9.602, 1.094, 2.663], [2.884, 2.862, 3.282], [3.346, 0.392, 2.988]], "B": [[1.86, 7.537, 10.413], [3.406, 5.215, 4.547], [7.939, 7.65, 4.276], [6.081, 3.662, 5.84], [5.161, 9.495, 4.474]], "N": [[7.128, 4.685, 9.323], [10.449, 9.988, 2.695], [0.668, 7.528, 3.849], [0.712, 2.6, 6.737], [8.304, 6.104, 6.963], [8.3, 3.499, 2.548], [3.963, 6.62, 7.505], [9.901, 4.423, 5.06], [2.742, 1.692, 1.861], [0.789, 7.169, 9.566], [4.902, 3.916, 6.572], [4.765, 8.903, 5.718], [7.326, 4.066, 5.319], [8.539, 6.604, 9.658], [7.002, 8.15, 3.361], [2.109, 4.447, 8.361], [9.363, 8.551, 8.11], [8.569, 8.391, 5.367], [3.766, 4.448, 3.406], [2.206, 5.016, 5.5], [4.49, 6.981, 2.087], [9.528, 8.938, 0.381], [6.92, 2.275, 8.302], [1.574, 8.097, 1.291], [7.015, 6.071, 1.422], [8.84, 0.585, 6.98], [4.705, 9.618, 3.015], [6.311, 10.491, 4.528], [6.799, 9.547, 7.334], [7.831, 0.697, 1.933]], "O": [[6.588, 8.916, 1.067], [1.653, 2.579, 9.91], [4.675, 3.058, 9.149], [6.487, 2.688, 0.541], [0.235, 6.753, 6.772], [4.11, 6.375, 4.847], [6.124, 2.163, 5.725], [2.358, 9.505, 3.475], [10.086, 4.683, 8.474], [8.17, 0.226, 9.429], [2.314, 7.977, 5.887], [9.774, 2.304, 8.931], [5.964, 2.242, 3.023], [0.003, 2.004, 1.473], [9.326, 1.544, 4.427], [3.896, 1.546, 4.261], [8.269, 6.252, 4.141], [3.749, 4.601, 0.628], [2.03, 5.776, 2.154], [4.45, 8.983, 8.523], [9.951, 6.064, 1.854], [3.168, 7.369, 10.085], [4.517, 0.705, 7.271], [5.69, 6.942, 9.706], [1.268, 0.049, 0.27], [0.554, 10.107, 5.343], [1.387, 2.797, 4.155]], "Si": [[9.228, 7.559, 6.736], [6.313, 3.224, 9.546], [5.54, 1.518, 4.386], [5.137, 9.735, 7.259], [0.428, 9.461, 1.16], [0.928, 3.72, 5.395], [6.185, 7.416, 2.022], [8.437, 1.634, 8.335], [3.657, 5.451, 2.0], [9.71, 7.815, 9.663], [8.469, 5.251, 5.508], [8.502, 5.346, 8.51], [7.203, 2.369, 1.948], [0.782, 6.789, 2.32], [1.408, 1.599, 0.809], [0.632, 3.177, 8.378], [8.254, 9.787, 8.057], [3.825, 7.507, 6.033], [6.998, 6.14, 10.253], [0.772, 9.27, 3.986], [4.337, 7.424, 8.943]]}}, "notes_on_the_results": {"known_limit": "Over the 6 cells of amorphous Si₅₂Al₃₇B₁₁ oxynitride with 52% N, 2 of the 27 B atoms have only two neighbours. The learned potential's fast quench often leaves such atoms, so boron's coordination here, and the properties that depend on it, needn't be a real glass's."}, "run_times": ["melt and quench on the learned potential PET-MAD-S 1.6 (with VASP's single points, to correct its pressure), 6 runs (96 to 103 atoms): 4,778 to 7,759 s each on 4 vCPUs (AMD EPYC).", "r²SCAN+rVV10 relaxation in VASP, 6 runs (96 to 103 atoms): 188 to 385 s each on 16 vCPUs (AMD EPYC).", "r²SCAN response to a field in VASP, 4 runs (96 to 103 atoms): 545 to 1,061 s each on 16 vCPUs (AMD EPYC, Intel Xeon).", "r²SCAN+rVV10 force constants in VASP, 4 runs (96 to 103 atoms): 303 to 514 s each on 16 vCPUs (AMD EPYC).", "r²SCAN+rVV10 elastic constants in VASP, 6 runs (96 to 103 atoms): 503 to 892 s each on 16 vCPUs (AMD EPYC, Intel Xeon).", "HSE06 levels in VASP, 4 runs (96 to 103 atoms): 92 to 138 s each on 16 vCPUs (AMD EPYC).", "r²SCAN optical spectrum in VASP, 4 runs (96 to 103 atoms): 330 to 595 s each on 16 vCPUs (AMD EPYC)."]}